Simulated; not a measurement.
{"formula": "Y2Co4AlGe3", "space_group": "P-4m2", "property": "magnetic moments under pressure", "method": {"name": "r²SCAN, from cells of slightly less and more volume with the shape and atoms relaxed, at 0 K", "program": "dft", "known_error": "In our tests of r²SCAN on three strongly magnetic metals, the net moment's fall with pressure was within 12% of the measured one in two of them, but three times too small in YFe₂, and in 29 crystals whose d ln m/d ln V was 1 or more, another meta-GGA found no magnetic order in half, and typically differed by a factor of two in the rest."}, "notes": ["The remaining notes are on the crystal's structure and ground state.", "r²SCAN puts the magnetic metals Cr, Fe and Co too low in energy beside many of their compounds, so one that has been made can seem unstable, most of all where that element is among its competing phases.", "r²SCAN can give a metal moments that are too large, or that the real one lacks, and can choose the wrong order."], "caution": "Some of these results are doubtful; see the notes after them.", "structure": {"cell": {"a": 3.969, "c": 10.007}, "sites": [["Y", "2g", 0, 0.5, 0.2516], ["Co", "1a", 0, 0, 0], ["Co", "1b", 0.5, 0.5, 0], ["Co", "2g", 0, 0.5, 0.6342], ["Al", "1c", 0.5, 0.5, 0.5], ["Ge", "1d", 0, 0, 0.5], ["Ge", "2g", 0, 0.5, 0.8687]], "relaxed_in": "r²SCAN", "starting_structure": "a guess, made by putting other elements into a known structure and scaling its cell"}, "values": {"log_moment_slope_with_log_volume": 5.6, "hydrostatic_bulk_modulus_GPa": 115}, "ground_state": {"method": "r²SCAN", "program": "dft", "energy_above_hull_meV_per_atom": 106, "magnetic_order": "antiferromagnetic", "kind_of_order_is_decided_in_this_method": false}, "notes_on_the_results": {"notes": ["With 2% less and more volume (steps of 0.02 in ln V), and the shape and atoms relaxed, in the same magnetic order, the pressure changes by +2.40 and −2.20 GPa, which is a bulk modulus of 115 GPa. Each 1% of volume changes a by 0.35% and c by 0.29%.", "The integral of the spin density's size, which is 0.47 μB per atom, changes by −12.43% when squeezed and by +9.96% when stretched, so d ln m/d ln V is 5.60.", "Its elastic constants didn't settle whether the structure is mechanically stable, and these results are for it with its symmetry kept.", "The remaining notes are on the crystal's structure and ground state.", "The magnetic order is undecided, since the lowest states are too close to rank with confidence.", "In its magnetic order, a distortion strains the crystal by up to 0.5% and shifts atoms by up to 0.01 Å, which is averaged out in the structure that is given."]}, "run_times": {"this_property": ["r²SCAN relaxation in a fixed cell, 7 runs (20 atoms, 280 k-points, spin-polarised): from 1.7 min (3 steps) to 3.5 min (4 steps) on 16 vCPUs, summing to 18 min."]}}